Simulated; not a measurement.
{"property": "core-level binding energies and their shifts (XPS)", "surface": "hydroxylated monoclinic HfO₂(-111), with 2.3 terminal OH, 2.3 bridging OH and 2.3 H₂O per nm²", "species": "HCl (hydrogen chloride), after a reaction on the surface. It is split into Cl (bonded to the surface's Hf) and H (bonded to the surface's O). Within the adsorbate 1 Cl–H bond opened. Within the slab 1 Hf–O bond opened and 1 Hf–O bond formed.", "structure_from": "r²SCAN+rVV10 in our DFT code relaxed it, after a search with a learned potential. That search was for the whole adsorbate and met this product on the way, so other products may lie lower, and the barrier to it wasn't calculated. In that functional it lies at -1.73 eV from the clean slab and the free adsorbate.", "series": ["Core levels of the products of the adsorption of the hydrides of Si, P, S and Cl on hydroxylated monoclinic HfO₂(-111), with 2.3 terminal OH, 2.3 bridging OH and 2.3 H₂O per nm², changing the element", "Core levels of the products of the adsorption of the hydrogen halides on hydroxylated monoclinic HfO₂(-111), with 2.3 terminal OH, 2.3 bridging OH and 2.3 H₂O per nm², changing the halogen", "Core levels of the products of the adsorption of chlorinating gases on hydroxylated monoclinic HfO₂(-111), with 2.3 terminal OH, 2.3 bridging OH and 2.3 H₂O per nm², changing the gas", "Core levels of the products of the adsorption of HCl on monoclinic HfO₂(-111), changing how the surface is ended"], "slab": "The slab was cut from the bulk crystal, with 3 trilayers, of which the lowest is held. Water was partly split on it, at places that were sought with the learned potential PET-MAD and ranked in r²SCAN+rVV10. Its back has the same ending, which is held too. Here its cell has 25 H, 84 O, 36 Hf and Cl in all, on 1.31 nm², which makes 0.76 of the added species per nm².", "definition": "A binding energy is the energy that takes one electron out of that atom's core shell, with the other electrons relaxed and the nuclei held, as in the main line of an X-ray photoelectron spectrum (XPS). It counts from the clean face's vacuum level, with the substrate's own lines held where they are on the clean face, as spectra are aligned in practice. A measured spectrum counts from the sample's Fermi level, and so lies several eV lower, so it's the distances between the lines here, the substrate's included, that compare with one. A shift is this line less the other, so that a positive one is a higher binding energy. Its initial-state part is the change in the depth of the shell's Kohn–Sham level without a hole, and its final-state part is the rest, which is negative where the hole is better screened. Satellites, multiplets and vibrations are left out.", "method": "Plane-wave PAW DFT in VASP 6.6.1, in r²SCAN, HSE06 and PBEsol, all on that one structure, with a cutoff of 450 eV, real-space projectors, Gaussian smearing of 0.05 eV, the Γ point, and the Coulomb kernel cut off across the vacuum. The PAW files are H, O, Hf_sv_GW and Cl_GW. Each energy is the difference of two self-consistent total energies, with and without the hole (ΔSCF). The hole is spherical and has no spin, and the rest of the core is frozen. The runs have no spin. The electron leaves the slab. Our own classical correction turns the thin slab, with a hole in every cell, into a thick solid with one hole. It treats the hole as a charge in a layered dielectric (after Komsa and Pasquarello, Phys. Rev. Lett. 110, 095505, 2013), whose permittivity is the slab's own answer to a field in r²SCAN. With a hole the bands' fillings are held, with few or no empty bands, so VASP's warnings of too few bands and of their order are expected. The energy is minimised until a step gains under 3 meV, or for at most 16 steps (twice, if those still gain over 30), in PBEsol from the ground state's orbitals, and then in each other functional from the last one's. That aims at the state which grows out of the ground state, though where the hole pulls an empty level down, electrons can drift into it. Charges are Bader's, from critic2, and count the hole's own. They're only a rough guide to a shift, since a hole makes its atom's basin swell, and the border between two atoms of one element moves easily. So a species' gain of Bader electrons overstates what the hole draws from the slab, most of all where its atom is bonded to the surface. A bond here is a distance within about 0.4 Å of the sum of two covalent radii.", "scale": "The calculation gives only differences, so each functional is made to match one measured line of each element, which no shift depends on: Cl 2p3/2 at 207.39 eV in HCl gas (as given by Beach, 1985); Hf 4f7/2 at 14.2 eV from the Fermi level in hafnium (as given by the X-Ray Data Booklet), with HSE06 made to match r²SCAN on HfCl4 gas instead; O 1s at 539.9 eV in H2O gas (as given by Ozaki et al., 2016). ", "known_errors": "Our lab check was on OH, water and small molecules on oxides, half of them on TiO₂. r²SCAN missed 14 measured shifts between two lines of one element in one sample by 0.30 eV on average, or 11% of their mean size (HSE06 by 0.31 eV and PBEsol by 0.29 eV), and by 1.1 at most, and had the right sign in 14 of the 14 of 0.2 eV or more. It missed 4 distances between lines of unlike elements by 0.34 eV on average, or 0.16% (HSE06 by 0.26 eV and PBEsol by 0.53 eV), and by 0.5 at most. That met our own marks. It had no case like this one, with such a species on this sort of substrate, so these values' errors may be larger. A transition metal's own line in a compound is less sure: r²SCAN missed 6 measured shifts of Ti, Cr, Fe and Co between gases by 0.45 eV on average, or 18% (HSE06 by 0.30 eV). The scale of Hf is set in a metallic crystal, and carries over to other materials less well. On such scales r²SCAN's binding energies of gases were off from measurements by -0.1 to +0.1 eV for Sn, -1.2 to -0.3 eV for Ti, -1.1 to -0.3 eV for Cr, +0.3 to +0.4 eV for Fe and +0.2 to +0.9 eV for Co (at most 0.3%), and no other element was tested. A distance between such a line and another element's has that error too, and shifts between like compounds should be surer. On the molecules by which we chose the PAW files, r²SCAN's shifts differed on average from those of all-electron PySCF, whose whole core relaxes, by 0.09 eV for Cl (3%; 7 molecules; 0.03 eV in the final-state part alone), 0.04 eV for Hf (2%; 3 molecules; 0.25 eV in the final-state part alone) and 0.03 eV for O (2%; 8 molecules; 0.05 eV in the final-state part alone). In tests on a few insulators and semiconductors, a line moved by 0.03 eV on average and 0.16 at most with the holes twice as far apart, at the same coverage (21 holes, in PBEsol); by 0.03 eV on average and 0.10 at most with a thicker slab (9 holes, in PBEsol); by 0.01 eV on average and 0.08 at most with a finer k-mesh (15 holes, in PBEsol); by 0.03 eV on average and 0.13 at most with a cutoff of 600 eV and exact projectors (9 holes, in r²SCAN). Between our thin slabs of one compound, the distance of the substrate's own lines from each other varies by up to about 0.4 eV (0.7 in SrTiO₃). No shift of a surface species from a free molecule was checked against measurements, and such a one also has the error of the face's vacuum level. The lines are for this coverage, and include the field of the species in the other cells. In three PBEsol tests outside metals, a quarter of the coverage moved a line by 0.14 to 0.37 eV, or 14 to 27% of the species' change to the vacuum level. A line also depends on its structure: bonds 0.02 Å shorter moved one molecule's Hf 4f by 0.22 eV.", "substrate": {"about": "Its own lines are of a hole on one atom near the clean slab's middle, which is only 5 Å under its outermost atoms, moved by their initial-state shifts to the mean of that element's atoms there.", "binding_energy_eV": {"Hf 4f7/2": {"r²SCAN": 20.85, "HSE06": 20.83, "PBEsol": 20.5}, "O 1s": {"r²SCAN": 534.74, "HSE06": 534.72, "PBEsol": 534.89}}, "standard_deviation_of_those_atoms'_levels_in_r²SCAN_eV": {"Hf": 0.04, "O": 0.27}, "electronic_permittivity_in_the_slab's_middle_in_r²SCAN": 4.5, "change_of_the_vacuum_level_from_the_clean_face's_in_r²SCAN_eV": 0.1}, "lines": [{"line": "Cl 2p3/2", "atom": "Cl1", "which_is": "Cl, bonded to Hf of the surface", "atoms_like_it_with_itself": 1, "bond_lengths_ang": {"surface Hf": [2.67]}, "hydrogen_bonds": ["accepted from O, 2.51 Å from the H", "accepted from O, 2.15 Å from the H", "accepted from O, 2.10 Å from the H"], "height_over_the_clean_face's_outermost_heavy_atom_ang": 0.2, "binding_energy_eV": {"r²SCAN": 203.37, "HSE06": 203.36, "PBEsol": 203.43}, "shifts": [{"from": "free HCl's Cl bonded to H", "eV": {"r²SCAN": -4.02, "HSE06": -4.03, "PBEsol": -3.96}, "initial-state_part_in_r²SCAN_eV": -1.4, "final-state_part_in_r²SCAN_eV": -2.62}], "in_r²SCAN": {"bader_charge_without_and_with_the_hole_e": [-0.73, 0.02], "species'_gain_of_bader_electrons_with_the_hole": 0.24, "correction_for_the_hole's_images_already_included_eV": 2.58}}, {"line": "Hf 4f7/2", "atom": "Hf2", "which_is": "surface Hf bonded to 6 O, and to Cl of the species", "atoms_like_it_with_itself": 1, "bond_lengths_ang": {"O": [2.05, 2.11, 2.14, 2.15, 2.16, 2.17], "species Cl": [2.67]}, "height_over_the_clean_face's_outermost_heavy_atom_ang": -2.4, "binding_energy_eV": {"r²SCAN": 21.09, "HSE06": 21.07, "PBEsol": 20.72}, "shifts": [{"from": "the substrate's own line", "eV": {"r²SCAN": 0.23, "HSE06": 0.25, "PBEsol": 0.22}, "initial-state_part_in_r²SCAN_eV": 0.2, "final-state_part_in_r²SCAN_eV": 0.03}], "in_r²SCAN": {"bader_charge_without_and_with_the_hole_e": [2.62, 2.75], "correction_for_the_hole's_images_already_included_eV": 2.31}}, {"line": "O 1s", "atom": "O3", "which_is": "surface O bonded to 2 H and Hf", "atoms_like_it_with_itself": 1, "bond_lengths_ang": {"H": [0.97, 0.98], "Hf": [2.28]}, "hydrogen_bonds": ["donated to Cl, 2.15 Å from the H"], "height_over_the_clean_face's_outermost_heavy_atom_ang": 0.2, "binding_energy_eV": {"r²SCAN": 538.57, "HSE06": 538.59, "PBEsol": 538.44}, "shifts": [{"from": "the substrate's own line", "eV": {"r²SCAN": 3.83, "HSE06": 3.86, "PBEsol": 3.56}, "initial-state_part_in_r²SCAN_eV": 1.97, "final-state_part_in_r²SCAN_eV": 1.86}], "in_r²SCAN": {"bader_charge_without_and_with_the_hole_e": [-1.33, -0.88], "correction_for_the_hole's_images_already_included_eV": 2.58}}, {"line": "Hf 4f7/2", "atom": "Hf4", "which_is": "surface Hf bonded to 7 O", "atoms_like_it_with_itself": 1, "bond_lengths_ang": {"O": "2.04 to 2.28"}, "height_over_the_clean_face's_outermost_heavy_atom_ang": -2.0, "binding_energy_eV": {"r²SCAN": 21.11, "HSE06": 21.11, "PBEsol": 20.74}, "shifts": [{"from": "the substrate's own line", "eV": {"r²SCAN": 0.25, "HSE06": 0.28, "PBEsol": 0.24}, "initial-state_part_in_r²SCAN_eV": 0.1, "final-state_part_in_r²SCAN_eV": 0.15}], "in_r²SCAN": {"bader_charge_without_and_with_the_hole_e": [2.68, 2.83], "correction_for_the_hole's_images_already_included_eV": 2.32}}], "agreement_of_the_functionals": {"shifts_whose_sign_they_agree_on": 4, "shifts_whose_sign_they_disagree_on": 0, "their_mean_span": "0.11 eV, or 5% of the shifts' mean size"}, "clean_face's_top_atoms'_binding_energies_in_r²SCAN_eV": ["O bonded to 2 H and Hf, 0.0 Å deep: 537.98", "Hf bonded to 6 O, 2.1 Å deep: 21.13", "O bonded to H and Hf, 0.3 Å deep: 535.97", "O bonded to H and 2 Hf, 1.0 Å deep: 536.33", "Hf bonded to 7 O, 2.6 Å deep: 21.05", "O bonded to 3 Hf, 1.7 Å deep: 534.41", "O bonded to 4 Hf, 3.0 Å deep: 535.10", "O bonded to 3 Hf, 2.3 Å deep: 534.28"], "structure": {"about": "In Å, with z along the outward normal. The atoms with lines are numbered, and the rest of the species and the slab's nearest atoms follow.", "cell_ang": [[11.87, 0.0, 0.0], [-4.945, 11.033, 0.0], [0.0, 0.0, 22.0]], "atoms": ["Cl1 0.00 0.00 0.00", "Hf2 0.14 0.26 -2.65", "O3 2.50 1.81 -0.01", "Hf4 3.12 1.81 -2.21", "H 2.07 2.68 0.09", "H 1.81 1.14 0.18", "O 4.39 3.38 -2.44", "O 4.15 0.94 -3.74", "O -1.82 -0.29 -2.37", "H -1.77 1.14 0.05", "O 0.53 -1.73 -3.22", "O 1.37 1.87 -3.44", "O 2.15 -0.14 -2.04", "O -0.96 2.10 -2.48", "O -0.24 0.24 -4.79", "O 4.83 0.87 -1.24", "O 1.99 3.68 -1.77", "H -0.98 -2.21 -0.66", "H 5.30 1.47 -0.64", "O -2.51 1.74 -0.19", "H 3.61 -1.25 -0.12", "Hf 5.87 -0.01 -2.89", "Hf 0.92 -1.62 -5.36", "Hf -3.00 1.52 -2.42", "H -2.13 2.63 -0.18", "Hf 3.26 5.22 -2.44", "O -1.52 -2.82 -1.20", "Hf 1.05 1.78 -5.59"]}, "run_times": ["the ground state of a slab in VASP, in PBEsol and then r²SCAN and then HSE06, with its answer to a field (146 atoms): 4,098 s on 16 vCPUs (AMD EPYC).", "a core hole of a slab in VASP, in PBEsol and then r²SCAN and then HSE06, 4 runs (146 atoms): 2,261 to 3,407 s each on 16 vCPUs (AMD EPYC, Intel Xeon)."]}